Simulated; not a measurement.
{"formula": "MgPd3", "space_group": "Pm-3m", "property": "optical response and colour of a metal", "method": {"name": "r²SCAN", "program": "dft", "known_error": "In our tests on 21 metals, its reflectance near 633 nm missed the measured one by 4 percentage points in the median, but by 19 to 28 in copper, TiN and AuAl₂, and in an earlier test by 38 in VN."}, "notes": ["The spectrum is that of independent particles, without local fields or spin–orbit coupling. The free electrons' damping isn't calculated, but taken as 0.1 eV. The transitions between bands are smeared by 0.1 eV, and their lifetimes, which would smooth peaks and dips, are left out.", "A reflectance is a flat surface's at normal incidence, and the colour is that of its mirror reflection in daylight. They and ε are means over polarisations. The film is free-standing and has that mean ε, and the sunlight is AM1.5G. The sphere is far smaller than the wavelength, and a value for a range is a mean over photon energy. The dip is the lowest clear local minimum from 390 to 750 nm, and its place is only rough.", "The lowest plasmon is taken as the first energy at which ε₁ rises through zero with an ε₂ under 2, or under 5 if that zero is sharp.", "The remaining notes are on the crystal's structure and ground state.", "A real form can lie above another if it is made at high pressure or temperature. DFT can also misrank two forms, as r²SCAN puts rutile above anatase, and hcp Co above bcc."], "caution": "The crystal's structure or ground state is in some doubt; see the notes after the results.", "structure": {"cell": {"a": 3.931}, "sites": [["Mg", "1a", 0, 0, 0], ["Pd", "3c", 0, 0.5, 0.5]], "relaxed_in": "r²SCAN", "starting_structure": "a calculated one from the Materials Project"}, "values": {"unscreened_plasma_energy_of_free_electrons_eV": 6.1, "lowest_plasmon_eV": null, "interband_onset_eV": null, "reflectance_percent": {"450 nm": 60, "550 nm": 59, "633 nm": 57, "650 nm": 58}, "permittivity_at_633_nm": {"ε1": -4.8, "ε2": 16}, "dip_in_reflectance": {"wavelength_nm": 490, "reflectance_percent": 56}, "interband_ε2": {"0.5 eV": 58, "0.75 eV": 47, "1 eV": 28, "1.25 eV": 17, "1.5 eV": 17, "2 eV": 16, "3 eV": 10, "5 eV": 4.5}, "plasmonic_quality_−ε1/ε2_at_633_nm": 0.3, "colour_CIELAB": {"L*": 81, "a*": 0, "b*": -1, "C*": 1}, "sunlight_absorbed_by_an_opaque_piece_percent": 32, "daylight_through_a_10_nm_film_percent": 26, "absorption_of_a_small_sphere_in_water_um2_per_um3": {"400 to 700 nm": 17, "700 to 1350 nm": 5.3}, "mean_interband_ε2_from_800_to_2500_nm": 31}, "ground_state": {"method": "r²SCAN", "program": "dft", "energy_above_hull_meV_per_atom": 8, "magnetic_order": "none"}, "notes_on_the_results": {"notes": ["The mean ε₁ first rises through zero at 7.27 eV, but with an ε₂ of 2.3 that is too damped to count as a plasmon. With such a loss a zero counts only if its width is under a fifth of its energy, and this one's width is 4.97 eV. The mean ε has no plasmon up to 24 eV.", "Up to 8 eV, the mean ε₂ of the transitions between bands has a local peak of 7.0 at 4.4 eV. It is already over 1 at 0.3 eV, the lowest energy that is looked at, so no onset is given.", "Between 0.5 and 5 eV, a small sphere of it in water absorbs with its most prominent peak at 3.96 eV, where its cross-section for each volume is 74 μm² per μm³ and ε is −2.5 + 5.5i. By 5 eV that cross-section has risen further, to 116. The sphere's plasmon needs ε₁ near −3.5 and a small ε₂.", "The remaining notes are on the crystal's structure and ground state.", "The crystal lies 8 meV per atom above another structure of this formula, one from the Materials Project in space group I4/mmm."]}, "run_times": {"this_property": ["r²SCAN single point with independent-particle optics (4 atoms, 11×11×11 k-mesh, 35 empty bands): 71 s on 4 vCPUs (AMD EPYC)."]}}